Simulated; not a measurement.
{"step": "SiHCl3* → SiCl3* + H*", "covered_by": "(EtCp)*, 5 in the cell, or 3.4 a nm²", "abbreviations": {"EtCp": "ethylcyclopentadienyl, C7H9"}, "face": "CoSi₂(111)", "about": "Part of a network of reactions for the thermal atomic layer deposition of CoSi2 on itself. The slab was cut from the crystal at rev-vdW-DF2's lattice (a = 5.349 Å), and is 10.7 Å thick, with its lowest 50% of atoms held and Si outermost. In rev-vdW-DF2 it had the lowest surface energy of 18 endings of 9 low-index faces that aren't polar, each in its smallest cell, at chemical potentials midway between those of the film's equilibria with its two neighbouring solids. In rev-vdW-DF2's tests of this slab with Cl, CO and an adatom, a finer k-mesh than the energies' moved an energy of adsorption by up to 0.02 eV (1.6%), a wider cell (where the site was the same) by 0.01 eV (1.2%), and more held layers by 0.09 eV (7.5%), where the percentages are of those energies' mean size.", "method": "Plane-wave PAW DFT in our DFT code. rev-vdW-DF2 made the structures and vibrations, from starts that learned potentials proposed, and r²SCAN+rVV10, optB88-vdW and RPBE are single points on those structures. optB88-vdW is close kin to rev-vdW-DF2, so their agreement shows little. RPBE has no dispersion, so it binds large fragments too weakly, to the slab and to each other. A star marks what is adsorbed. Energies are electronic, with no zero-point energy unless they say so. PET-MAD ran with D3 dispersion. The slab is Co48Si96, with its lowest 72 atoms held, in a cell of 1.49 nm² by 32.5 Å, with a dipole correction. Its k-mesh is 2×2 shifted for structures and 3×3 shifted for energies, which are extrapolated from a Gaussian smearing of 0.2 eV. Each energy had a search for lower electronic states. rev-vdW-DF2's also tested for a magnet, and the other methods have spin only where it found one. In a bond or a structure the slab's atoms are marked (s) and the layer's (l), and z is from the slab's highest atom under the layer alone. Atoms count as bonded within 1.22 times the sum of their covalent radii plus 0.1 Å, and hollows of different stacking aren't told apart. Wavenumbers are with the slab held still, so by the reduced mass the stretch of a bond to one of its atoms is too low, by up to about half where that atom is much the lighter. The layer is held still too, so the stretch of a heavy atom's bond to one of its light atoms can be several times too low. The layer's copies are spectators, and whatever the equation names is added to them. Every structure has that same count, which stay whole on the slab but are arranged anew, and its energy is taken against the layer alone, as its own search arranged it, which needn't be the lowest way. What is added can squeeze the spectators into the rest of a small cell, which can cost more than on a wide face at this coverage. Only a metal atom that is added, bare or in a complex, may bond to spectators, and not if one of its ligands is their like. Any other bond to one counts as another species, and so as another step. Whether such a layer would form, or last at a process's temperature, isn't tested here. Each reactant and product is at its lowest found, in a cell of its own with the whole layer. But SiHCl3* was sought by landing the free molecule, so a lower form may lie behind a barrier. A path may pass through such a form, and the values still count from the given one.", "the_layer_alone_in_rev-vdW-DF2": {"copies_by_their_bonds": {"C to 1 Co and 1 Si (×2); C to 1 Si": 1, "C to 1 Co and 1 Si; C to 1 Si (×2)": 1, "C to 1 Co; C to 1 Co and 1 Si; C to 1 Si": 1, "C to 1 Co; C to 1 Si (×2)": 1, "C to 1 Si": 1}}, "search": "The learned potential PET-MAD began 18 scans and 40 guesses with the bonds half made, tried tops in 144 further arrangements of the spectators, and refined the lowest. DFT tried 3 of its lowest paths, and a lower one may exist. Moves between sites, of the spectators too, are taken to be faster than the step.", "known_errors": ["Against 15 barriers of small molecules on Ru, Rh, Ir and NiAl, derived from measurements (three are those of functionals that match molecular beams, one of them RPBE), the mean absolute error was 0.41 eV (46% of the mean size) in rev-vdW-DF2, 0.50 (55%) in r²SCAN+rVV10, 0.35 (39%) in optB88-vdW and 0.16 (18%) in RPBE. On average rev-vdW-DF2 put the 7 from the gas 0.56 eV (77%) too low, the 5 splittings on the surface 0.29 eV (31%) too low and the 3 recombinations 0.28 eV (22%) too high. In rev-vdW-DF2, 29 differences between them of over 0.2 eV (0.87 on average) were 58% off, and 86% had the right sign. So rev-vdW-DF2 missed our pass mark (0.2 eV and 25%, with differences under 50% off and 85% right in sign). RPBE met it. Trends between faces are barely tested. No measured case had a halogen, a precursor or a large ligand, or was on Mo or a silicide.", "That check is of clean faces. Among spectators only two values were checked, water's binding among O on Ru and CO's barrier to burning among O on Rh (with 0.44 of a layer, against the measured 0.5), and the mean absolute error was 0.18 eV (20% of the mean size) in rev-vdW-DF2, 0.33 (37%) in r²SCAN+rVV10, 0.18 (21%) in optB88-vdW and 0.27 (30%) in RPBE. These are too few for a pass.", "A lower arrangement may exist. A fragment that is no step's reactant has seldom had such a start.", "Of 161 random states and tops on covered faces, a search twice as long from another seed found one lower by over 0.1 eV for 29 (18%), by 1.12 eV at most, and only a higher one for 25. It found one for 1 of the 2 that had none.", "In 14 random cases with no spin in the narrower cells, VASP's r²SCAN+rVV10 gave the saddles' heights over their two ends within 0.008 eV of this program's on average (1.0% of their mean size), and 0.04 eV at worst."], "outcome": "The top is a saddle that was converged on DFT's forces, with a negative curvature along its mode. DFT relaxations from its two sides gave the structures before and after it. Those could stop at 0.05 eV/Å, so either may be a shelf and no true minimum.", "top_above_the_reactants_eV": {"covered": {"rev-vdW-DF2": 2.26, "r²SCAN+rVV10": 2.32, "optB88-vdW": 2.25, "RPBE": 3.01, "range": "0.76 eV, 31% of their mean size (0.07 eV without RPBE)"}, "clean": {"rev-vdW-DF2": 0.6, "r²SCAN+rVV10": 0.54, "optB88-vdW": 0.7, "RPBE": 0.72}}, "top_above_the_free_molecule_eV": {"covered": {"rev-vdW-DF2": 1.84, "r²SCAN+rVV10": 1.88, "optB88-vdW": 1.67, "RPBE": 3.28, "range": "1.61 eV, 74% of their mean size (0.21 eV without RPBE)", "signs": "agree"}, "clean": {"rev-vdW-DF2": 0.21, "r²SCAN+rVV10": 0.14, "optB88-vdW": 0.2, "RPBE": 0.95}}, "rates": {"about": "By transition-state theory, at kT/h over the highest in free energy of the top and the two sides, with no tunnelling, diffusion or count of equivalent paths. Where two fragments meet, a constant is per site, and is to be multiplied by both coverages. The adsorbate's atoms vibrate harmonically on a rigid slab, with imaginary modes and those under 50 cm⁻¹ raised to that, which understates the entropy of what is loosely bound. They leave out the layer's own vibrations and the entropy of its arrangements. The products apart have no energy here, so no rise to them is counted.", "°C": [200, 300, 400], "forward": {"rev-vdW-DF2_zero_point_change_to_the_top_eV": -0.13, "rev-vdW-DF2_prefactor_over_the_top_at_300_°C_per_s": "1.0e+12", "log10_rate_constant_per_s": {"rev-vdW-DF2": [-10.7, -6.7, -3.8], "r²SCAN+rVV10": [-11.3, -7.2, -4.3], "optB88-vdW": [-10.6, -6.6, -3.8], "RPBE": [-18.7, -13.3, -9.5], "range": [8.1, 6.7, 5.7], "range_without_RPBE": [0.7, 0.6, 0.5]}}, "from_the_gas": {"about": "Of an ideal gas that is trapped at every collision, and then either leaves or takes this step, on 15 sites a nm². It assumes a free way to where the path begins, which may be a ready hole in the layer, so the real chance may be orders of magnitude lower.", "collisions_per_site_and_s_at_10_Pa": [6900.0, 6300.0, 5800.0], "log10_chance_per_collision_if_the_way_in_is_free": {"rev-vdW-DF2": [-22.8, -19.4, -16.9], "r²SCAN+rVV10": [-23.2, -19.7, -17.2], "optB88-vdW": [-21.0, -17.9, -15.6], "RPBE": [-38.2, -32.1, -27.7], "range": [17.2, 14.2, 12.1], "range_without_RPBE": [2.2, 1.8, 1.6]}}}, "in_rev-vdW-DF2": {"apart": {"SiHCl3*": "it lies clear of the slab", "H*": "H to 1 Co and 1 Si"}, "along_the_path": {"before": {"eV_against_the_top_on_the_structures_mesh": -1.04, "parting_Si2–H3_Å": 1.48, "bonded": "it lies clear of the slab"}, "top": {"eV_against_the_top_on_the_structures_mesh": 0.0, "parting_Si2–H3_Å": 2.23, "bonded": "H to 1 Si"}, "after": {"eV_against_the_top_on_the_structures_mesh": -0.05, "parting_Si2–H3_Å": 2.79, "bonded": "H to 1 Si"}}, "at_the_top": {"bonds_to_the_slab_Å": {"H3–Si(s)": [1.68]}, "own_bonds_Å": {"Cl1–Si2": 2.14, "Si2–Cl4": 2.1, "Si2–Cl5": 2.15}, "bader_charge_e": -0.77, "bader_charges_e": {"Cl1": -0.73, "Si2": 1.8, "H3": -0.39, "Cl4": -0.73, "Cl5": -0.72}, "work_function_eV": {"the_layer_alone": 3.71, "with_it": 4.59}, "wavenumbers_cm-1": "75i 37 51 67 72 86 159 169 215 371 437 468 585 649 745", "to_the_nearest_spectators_Å": ["Si2–H(l) 2.67", "Cl1–H(l) 2.79", "Si2–H(l) 2.80"], "structure_Å": "Cl1 0.00 0.00 4.68; Si2 -0.14 1.96 3.84; H3 0.03 2.10 1.61; Cl4 1.33 2.98 4.93; Cl5 -1.96 2.68 4.72; Si(s) 0.07 2.15 -0.06; H(l) -0.90 4.11 2.45; H(l) 1.54 -1.29 2.75; H(l) -2.54 0.98 2.77"}}, "notes": ["Some of the clean face's values are from a cell of another width.", "In RPBE the reactant lies above the free molecule at this structure, so barriers and rates from that state mean little there."], "doubts": ["Some of these results are doubtful; see the notes after them."], "notes_on_the_results": {"doubts": ["Past the top one product has yet to bond to the surface. DFT didn't follow the rest of the way, so the barrier may be too low."]}, "run_times": ["a search for a fragment's layers with the learned potential PET-MAD (272 atoms): 11,290 s on 16 vCPUs (AMD EPYC).", "anneals by molecular dynamics, and relaxations with a learned potential, and not DFT (224 atoms): 123 s on one shared H100.", "relaxations with a learned potential, and not DFT (224 atoms): 2 s on one shared H100.", "rev-vdW-DF2 relaxation of a slab in our DFT code, 5 runs (224 atoms): 333 to 843 s each on 16 vCPUs (AMD EPYC, Intel Xeon).", "rev-vdW-DF2 single point on a slab in our DFT code, with a search for lower electronic states, 2 runs (224 to 229 atoms): 468 to 541 s each on 32 vCPUs (AMD EPYC, Intel Xeon).", "a search for a fragment's poses with the learned potential PET-MAD (149 atoms): 707 s on 16 vCPUs (AMD EPYC).", "a search for a step's saddles with the learned potential PET-MAD, 2 runs (149 to 229 atoms): 3,490 to 10,642 s each on 16 vCPUs (AMD EPYC, Intel Xeon).", "a search for a fragment's poses among spectators with the learned potential PET-MAD (229 atoms): 1,804 s on 16 vCPUs (Intel Xeon).", "rev-vdW-DF2 search for a saddle and its ends in our DFT code, with the learned potential PET-MAD choosing the steps (229 atoms): 4,643 s on 16 vCPUs (Intel Xeon).", "r²SCAN+rVV10 single point on a slab in our DFT code, with a search for lower electronic states, 2 runs (224 to 229 atoms): 291 to 302 s each on 32 vCPUs (AMD EPYC, Intel Xeon).", "optB88-vdW single point on a slab in our DFT code, with a search for lower electronic states, 2 runs (224 to 229 atoms): 86 s each on 32 vCPUs (AMD EPYC).", "RPBE single point on a slab in our DFT code, with a search for lower electronic states, 2 runs (224 to 229 atoms): 67 to 72 s each on 32 vCPUs (AMD EPYC, Intel Xeon).", "rev-vdW-DF2 single point on a slab in our DFT code, with a search for lower electronic states (224 atoms): 81 s on 16 vCPUs (Intel Xeon).", "rev-vdW-DF2 force constants of an adsorbate by finite differences in our DFT code (229 atoms): 972 s on 16 vCPUs (AMD EPYC)."]}